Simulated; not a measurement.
{"formula": "TiWO4", "space_group": "Cmmm", "property": "effective masses", "method": {"name": "r²SCAN+U without spin–orbit coupling or phonons, as the bare bands' conductivity masses, averaged over each edge's carriers at 300 K", "program": "The DFT code and BoltzTraP2 26.3.1", "known_error": "We have no test on magnets, whose masses depend strongly on the functional and the U."}, "notes": ["A carrier's mass is the harmonic mean over directions.", "The distance to the next band is the least at one k-point, among the states within 0.1 eV of the edge.", "Spin–orbit coupling on its heavy atoms can change the masses markedly.", "The moments are held in their order, which a real crystal may have lost at 300 K. Another order, even of nearly the same energy, can halve or double a heavy mass.", "The magnetic cell is 4 times as large as the crystal's primitive cell. That folds the bands, so the next band can be the same one, brought from another wavevector.", "These masses can depend strongly on the U, and with the same U two codes differed by a quarter in one of our tests. Real carriers in such a crystal may hop as small polarons, which are left out.", "The remaining notes are on the crystal's structure and ground state.", "The gap in r²SCAN+U may be too narrow, but a U on Mo or W can also open a gap in a crystal that is really a metal.", "The magnetic orders were compared without spin–orbit coupling, which is strong on W, and can change which is lowest.", "r²SCAN+U can choose the wrong magnetic order, or give one to a crystal that really has none."], "caution": "The crystal's structure or ground state is in some doubt; see the notes after the results.", "values": {"electron_mass_mₑ": 1.0, "electron_masses_by_direction_mₑ": {"along a": 0.59, "along c": 0.98, "along b": 7.0}, "electron_density_of_states_mass_mₑ": 1.6, "effective_density_of_conduction_states_at_300_K_per_cm3": 5.3e+19, "distance_to_the_next_conduction_band_of_its_spin_eV": 0.0, "hole_mass_mₑ": 1.2, "hole_masses_by_direction_mₑ": {"along b": 0.78, "along a": 1.3, "along c": 2.4}, "hole_density_of_states_mass_mₑ": 1.9, "effective_density_of_valence_states_at_300_K_per_cm3": 6.7e+19, "distance_to_the_next_valence_band_of_its_spin_eV": 0.0}, "structure": {"cell": {"a": 6.565, "b": 6.678, "c": 3.023}, "sites": [["Ti", "2a", 0, 0, 0], ["W", "2c", 0.5, 0, 0.5], ["O", "4h", 0.195, 0, 0.5], ["O", "4i", 0, 0.2913, 0]], "relaxed_in": "r²SCAN+U (U = 1.4 eV on Ti and 3 eV on W)", "starting_structure": "a calculated one from the Alexandria database"}, "ground_state": {"method": "r²SCAN+U", "program": "dft", "energy_above_hull_meV_per_atom": 19, "magnetic_order": "antiferromagnetic"}, "notes_on_the_results": {"notes": ["The remaining notes are on the crystal's structure and ground state.", "Another structure of this formula, one from the Materials Project in space group P2/m, lies 6 meV per atom below the crystal.", "In rougher runs, whose k-points may differ, another magnetic order has nearly the lowest one's energy, and a gap in r²SCAN+U that is about 0.4 eV narrower.", "Against the structure on which the magnetic orders were first compared, the lowest one's relaxation strains the crystal by up to 2.9% and shifts atoms by up to 0.04 Å.", "A U works against bonds between atoms of Mo or W, and favours moments in their place: in our tests with r²SCAN, it removed the pairs of MoO₂'s measured structure, and took the real La₂Mo₂O₇ from 9 to 67 meV per atom above the hull. Here such atoms have moments and lie near enough to bond, so those moments, the structure and any gap may be false, and the crystal may seem more stable than it is."]}, "run_times": {"this_property": ["r²SCAN+U single point with band energies, 7 runs (24 atoms, 192 k-points, spin-polarised): from 19 s (bands at 1 k-point) to 60 s (bands at 246 k-points) on 16 vCPUs (AMD EPYC), summing to 5.1 min.", "BoltzTraP2, band interpolation and Boltzmann transport (24 atoms, 12 bands, 622 irreducible k-points): 25 s on 4 vCPUs (AMD EPYC).", "Together these used 84 vCPU-minutes."]}}